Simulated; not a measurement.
{"formula": "ZnMnTiS4", "space_group": "Imma", "property": "electric field gradients and quadrupole couplings", "method": {"name": "r²SCAN", "program": "dft", "known_error": "In our tests on 74 crystals, none a known magnet or with a U, 83 quadrupole couplings lay typically 10% from the measured ones, but small ones can be far off, and in four salts with nearly degenerate d orbitals Fe's Mössbauer splittings were mostly 1.6 to 3 times too large."}, "notes": ["The gradients are for atoms at rest. Vzz is the tensor's principal value of largest size. A coupling is the size of eQVzz/h, for the isotope's tabulated quadrupole moment Q (Stone, IAEA, INDC(NDS)-0833, 2021). A site's number counts its element's sites in the structure's order.", "The gradients are those of the magnetic state, whose order, uneven filling of the orbitals or slight distortion can give a site a gradient or an asymmetry that the structure's symmetry forbids. Where it makes a site's atoms differ, the largest is given. An NQR line leaves out the hyperfine field of that order, which would split it.", "The remaining notes are on the crystal's structure and ground state.", "Without a U, r²SCAN can turn an insulating sulfide or selenide with moments into a metal, as r²SCAN did GaV₄S₈ in our tests, though most such metals had no gap in HSE06 either.", "r²SCAN can give a metal moments that are too large, or that the real one lacks, and can choose the wrong order."], "caution": "Some of these results are doubtful; see the notes after them.", "structure": {"cell": {"a": 7.11, "b": 7.142, "c": 10.411}, "sites": [["Zn", "4e", 0, 0.25, 0.6142], ["Mn", "4a", 0, 0, 0], ["Ti", "4c", 0.25, 0.25, 0.25], ["S", "8h", 0, 0.0126, 0.2495], ["S", "8i", 0.2372, 0.25, 0.0158]], "relaxed_in": "r²SCAN", "starting_structure": "a calculated one from the Alexandria database"}, "values": {"sites": {"Zn": {"Vzz_1e21_V_per_m2": 1.21, "asymmetry": 0.09, "isotope": "67Zn", "quadrupole_coupling_size_MHz": 3.56, "highest_NQR_line_MHz": 1.07}, "Mn": {"Vzz_1e21_V_per_m2": 1.91, "asymmetry": 0.05, "Vzz_axis": "towards a neighbouring S", "isotope": "55Mn", "quadrupole_coupling_size_MHz": 15.2, "highest_NQR_line_MHz": 4.57}, "Ti": {"Vzz_1e21_V_per_m2": 1.36, "asymmetry": 0.42, "isotope": "49Ti", "quadrupole_coupling_size_MHz": 8.12, "highest_NQR_line_MHz": 1.71}, "S1": {"Vzz_1e21_V_per_m2": 3.99, "asymmetry": 0.24, "isotope": "33S", "quadrupole_coupling_size_MHz": 6.7, "highest_NQR_line_MHz": 3.38}, "S2": {"Vzz_1e21_V_per_m2": 3.93, "asymmetry": 0.21, "isotope": "33S", "quadrupole_coupling_size_MHz": 6.59, "highest_NQR_line_MHz": 3.32}}}, "ground_state": {"method": "r²SCAN", "program": "dft", "energy_above_hull_meV_per_atom": 54, "magnetic_order": "antiferromagnetic", "kind_of_order_is_decided_in_this_method": false}, "notes_on_the_results": {"notes": ["Among the atoms of Mn, Vzz lies along 2 different directions.", "By Löwdin's projections, Mn's d orbitals hold 5.34 electrons, and dxy + dx²−y² − (dxz + dyz)/2 − dz² is −0.03, with z along the axis of Vzz. These counts move charge from anions to cations, so they compare only between sites with like neighbours, and to about 0.03 electron. A positive imbalance makes Vzz more positive, but uneven p orbitals, which aren't counted, often outweigh it.", "At Zn, Ti, S1 and S2, a coarser mesh of k-points may change the gradient by up to a quarter, or by 0.04 × 10²¹ V/m² where it is small.", "The remaining notes are on the crystal's structure and ground state.", "The magnetic order is undecided, since the lowest states are too close to rank with confidence."]}, "run_times": {"this_property": ["r²SCAN single point with electric field gradients, 2 runs (14 atoms, spin-polarised): 56 s (7×7×7 k-mesh) and 89 s (9×9×9 k-mesh) on 16 vCPUs (AMD EPYC).", "r²SCAN single point (14 atoms, 7×7×7 k-mesh, spin-polarised): 57 s on 16 vCPUs (AMD EPYC).", "Together these used 54 vCPU-minutes."]}}